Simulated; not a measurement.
{"formula": "ZrTi2O6", "space_group": "Cm", "property": "surface energy and band edges", "of": {"face": "(1 0 -1)", "terminations": ["O, with O at 0.47 Å and Ti at 0.80 Å beneath it as cut", "O, with O at 0.33 Å and TiO at 0.80 Å beneath it as cut"]}, "method": {"name": "r²SCAN on a slab", "program": "dft"}, "notes": ["The cut breaks 6.2 Ti–O (2.09 to 2.20 Å) and 6.2 Zr–O (2.05 to 2.13 Å) bonds per nm², for the two new faces together.", "The slab's two sides differ, so its energy and stress are their means, and any pair of numbers is in the order of the terminations.", "The slab is bare and stoichiometric. A learned potential (PET-OMat) chose its cut.", "The remaining notes are on the crystal's structure and ground state.", "In a wide-gap oxide of Ti, V, Nb, Ta, Mo or W, the gap in r²SCAN is typically 0 to 15% below the measured edge of absorption, by our tests."], "caution": "Some of these results are doubtful; see the notes after them.", "values": {"mean_surface_energy_J_per_m2": null, "ionisation_energy_eV": null, "electron_affinity_eV": null}, "structure": {"cell": {"a": 9.819, "b": 3.653, "c": 6.625, "beta": 118.86}, "sites": [["Zr", "2a", 0, 0, 0], ["Ti", "2a", 0.1547, 0, 0.6007], ["Ti", "2a", 0.7991, 0, 0.3573], ["O", "2a", 0.2382, 0, 0.3471], ["O", "2a", 0.3344, 0, 0.8723], ["O", "2a", 0.6215, 0, 0.0568], ["O", "2a", 0.6812, 0, 0.5496], ["O", "2a", 0.9464, 0, 0.2632], ["O", "2a", 0.9913, 0, 0.6725]], "relaxed_in": "r²SCAN", "starting_structure": "a calculated one from the Alexandria database", "slab": {"atoms": 54, "thickness_A": 19.4, "surface_cell": {"a": 3.65, "b": 8.8, "gamma": 90.0}}}, "ground_state": {"method": "r²SCAN", "program": "dft", "energy_above_hull_meV_per_atom": 45, "magnetic_order": "none"}, "notes_on_the_results": {"notes": ["As cut, the slab has an electric field inside, from a polar cut or from charge that passes between its sides, and it wasn't relaxed. Another termination of this face needn't have one. Such a field tilts a slab's levels, and makes its energy depend on its thickness. So its figures are unreliable, and none is given as a value.", "The remaining notes are on the crystal's structure and ground state.", "Another structure of this formula, one from the Materials Project in space group P1, lies 12 meV per atom below the crystal."], "on_the_method": {"known_error": "None applies, since it gives no value."}}, "run_times": {"this_property": ["The learned potential PET-OMat, first guess at the structure, which DFT may not use (9 atoms): 8 s on 4 vCPUs (AMD EPYC).", "The learned potential PET-OMat, screening and relaxations of candidate slabs, 5 runs (at most 128 atoms): from 91 s (1 face) to 8.9 min (15 faces) on 16 vCPUs (AMD EPYC), summing to 16 min.", "r²SCAN single point, 14 runs: from 23 s (36 atoms, 36 k-points, cell with vacuum) to 6.1 min (108 atoms, 54 k-points, cell with vacuum) on 16 vCPUs (AMD EPYC), summing to 20 min.", "r²SCAN single point, 6 runs: from 11 s (9 atoms, 180 k-points) to 31 s (54 atoms, 4 k-points, cell with vacuum) on 4 vCPUs (AMD EPYC), summing to 1.9 min.", "r²SCAN relaxation in a fixed cell, 2 runs (6 k-points, cell with vacuum): 29 s (54 atoms, 6 steps) and 51 s (81 atoms, 8 steps) on 16 vCPUs (AMD EPYC).", "r²SCAN single point with band energies (81 atoms, 12 k-points, bands at 20 k-points, cell with vacuum): 61 s on 16 vCPUs (AMD EPYC).", "r²SCAN single point with band energies, 2 runs (9 atoms, bands at 1 k-point): 7 s (60 k-points) and 8 s (72 k-points) on 4 vCPUs (AMD EPYC).", "HSE06 single point with band energies (9 atoms, 60 k-points, bands at 3 k-points): 15 s on 16 vCPUs (AMD EPYC).", "HSE06 single point (54 atoms, 4 k-points, cell with vacuum): 51 s on 16 vCPUs (AMD EPYC).", "Together these used 11 vCPU-hours.", "These runs were for 5 cuts of its faces together."]}}